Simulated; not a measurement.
{"formula": "VO(SO4)·6H2O", "space_group": "P-1", "property": "magnetic ordering temperature, exchange couplings and magnons", "method": {"name": "r²SCAN+U+rVV10 (U = 1 eV on V) fit to collinear orders' energies, with a classical Monte Carlo", "program": "The DFT code and UppASD 6.0.2", "known_error": "On oxides and fluorides with a U it was mostly too low, and came within a quarter of the measured ordering temperature for 7 of 9 in our first test but only 1 of 11 in a second, where it gave 0.1 to 2 times the measured one, and it was far too high for a ferromagnetic iodide."}, "notes": ["These values belong to the calculated collinear order, which may well not be the real one, and another order would have others.", "The couplings are from the energies of collinear orders, with the relaxed crystal held. 16 runs were made, in cells of up to 100 atoms. The k-meshes have 12 to 24 points.", "The model leaves out anisotropy, which can hold a collinear order against a small gain.", "The Curie–Weiss temperature is much rougher than an ordering temperature, and can have the wrong sign where couplings compete.", "A coupling's neighbours are the number of such pairs that an atom of its first site has, on average.", "With the same couplings, quantum spins S would have mean-field and Curie–Weiss temperatures (S + 1)/S times as large as these classical ones.", "With a U the couplings and magnons may still be too strong. Classical spins order too low, which can hide that in the temperature.", "The remaining notes are on the crystal's structure and ground state.", "r²SCAN+U+rVV10 can choose the wrong magnetic order, or give one to a crystal that really has none.", "A U can give moments to a compound with one d electron that really has none, as it does the metal SrVO₃, and VO₂, whose ions really pair."], "caution": "Some of these results are doubtful; see the notes after them.", "structure": {"cell": {"a": 6.136, "b": 7.345, "c": 9.879, "alpha": 93.13, "beta": 102.72, "gamma": 94.18}, "sites": [["V", "2i", 0.0795, 0.2705, 0.2919], ["H", "2i", -0.0098, 0.9535, 0.1476], ["H", "2i", 0.121, 0.4269, 0.6809], ["H", "2i", 0.1413, 0.6311, 0.3854], ["H", "2i", 0.1773, 0.3132, 0.0341], ["H", "2i", 0.1932, 0.5144, 0.0979], ["H", "2i", 0.2601, -0.0027, 0.1868], ["H", "2i", 0.2155, 0.9117, 0.4772], ["H", "2i", 0.2903, 0.7418, 0.9064], ["H", "2i", 0.336, 0.8682, 0.7859], ["H", "2i", 0.3961, 0.8771, 0.3888], ["H", "2i", 0.4913, 0.4379, 0.3169], ["H", "2i", 0.5171, 0.2775, 0.4254], ["S", "2i", 0.4339, 0.2292, 0.8251], ["O", "2i", 0.0302, 0.5277, 0.3443], ["O", "2i", 0.0624, 0.1613, 0.4252], ["O", "2i", 0.1148, 0.0506, 0.1666], ["O", "2i", 0.1308, 0.3896, 0.1052], ["O", "2i", 0.2492, 0.7573, 0.8049], ["O", "2i", 0.2499, 0.1881, 0.8955], ["O", "2i", 0.312, 0.8219, 0.4523], ["O", "2i", 0.3557, 0.7075, 0.073], ["O", "2i", 0.3768, 0.3679, 0.7234], ["O", "2i", 0.4124, 0.3389, 0.3552], ["O", "2i", 0.4733, 0.0566, 0.748]], "relaxed_in": "r²SCAN+U+rVV10 (U = 1 eV on V)", "starting_structure": "a measured one from the Crystallography Open Database"}, "values": {"curie_temperature_K": null, "mean_field_temperature_K": null, "curie_weiss_temperature_K": -0.13, "model_keeps_the_order": false, "magnon_bandwidth_meV": null, "mean_spins_with_what_they_induce_μB": {"V": 1.0}, "chief_couplings": [{"pair": "V–V", "distance_Å": 5.47, "neighbours": 1, "J_meV": -0.01}, {"pair": "V–V", "distance_Å": 6.05, "neighbours": 1, "J_meV": -0.03}, {"pair": "V–V", "distance_Å": 6.14, "neighbours": 2, "J_meV": 0.0}, {"pair": "V–V", "distance_Å": 6.44, "neighbours": 1, "J_meV": 0.0}, {"pair": "V–V", "distance_Å": 6.67, "neighbours": 1, "J_meV": 0.0}, {"pair": "V–V", "distance_Å": 7.35, "neighbours": 2, "J_meV": 0.0}]}, "ground_state": {"method": "r²SCAN+U+rVV10", "program": "dft", "energy_above_hull_meV_per_atom": 1, "magnetic_order": "ferromagnetic", "kind_of_order_is_decided_in_this_method": false}, "notes_on_the_results": {"notes": ["They are fitted to E = −Σ J e·e over pairs of unit vectors, so a positive J favours parallel spins. There are 7 couplings, out to 7.3 Å, which take in those of longer bonds. Of the couplings, 1 is too small to tell from none, and taken as none. The fit misses the energies by 0.00 meV per spin, where those energies span 0.05 meV per spin.", "All of one atom's couplings add up to: V −0.03 meV.", "Cooled in UppASD, the model ends in another collinear order, 0.04 meV per spin below this order. In that state the V–V pairs at 5.47 Å that are parallel in this order have a mean cosine of −1.00, and the V–V pairs at 6.05 Å that are parallel in this order have a mean cosine of −1.00.", "In a classical Monte Carlo (UppASD) the cooled state orders at 0.04 K, against 0.20 K in mean field. Since that state isn't the collinear order that was calculated, neither of its temperatures is given as a value.", "The remaining notes are on the crystal's structure and ground state.", "Its volume ends 5% smaller than in the measured structure from which it began. The calculation leaves out thermal and zero-point expansion.", "The magnetic order is undecided, since the lowest states are too close to rank with confidence.", "The gap depends on the order: in r²SCAN+U+rVV10 and on the same k-points, another state, with opposed spins and no net moment, has a gap that is 0.06 eV wider."]}, "run_times": {"this_property": ["r²SCAN+U+rVV10 single point, 16 runs (spin-polarised): from 10 s (50 atoms, 24 k-points) to 88 s (100 atoms, 18 k-points) on 16 vCPUs, summing to 9.8 min.", "UppASD, classical Heisenberg Monte Carlo temperature scan with the model's ground state (2 spins and 8 couplings per cell, supercells of some thousands of spins): 18 s on 16 vCPUs (Intel Xeon).", "Together these used 2.7 vCPU-hours."]}}